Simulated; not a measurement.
{"formula": "ZnAl2O4", "space_group": "Fd-3m", "property": "a first look at the phonon spectrum and its stability", "method": {"name": "harmonic phonons in a learned potential, starting from the crystal as relaxed in r²SCAN", "program": "the learned potential PET-OMAD", "settings": {"potential": "PET-OMAD"}, "run_in": "PET-OMAD", "by_quantity": ["standard entropy: PET-OMAD, harmonic, on a structure that the potential relaxed and DFT didn't, at 298 K", "heat capacity: PET-OMAD, harmonic, at constant volume, on a structure that the potential relaxed and DFT didn't, at 298 K", "highest phonon at Γ without LO–TO splitting: PET-OMAD, harmonic, on a structure that the potential relaxed and DFT didn't"], "in_general": "The potential, and not DFT, relaxes the crystal. Force constants come from moving each atom in a supercell. A potential has no electric fields or spins, so the LO–TO splitting is missing. In PET-MAD, 14 of 217 non-magnetic crystals known at room temperature have imaginary modes, and nine in ten of the stable ones' entropies lie within 8% of measured ones (CRC Handbook; Robie and Hemingway, 1995). The potential gives the forces, and no DFT is run. Our own scripts relax the crystal, and find the force constants and frequencies at the calculated wavevectors. phonopy interpolates, and the scripts sum over its modes."}, "notes": ["Dispersion: every mode's frequency in cm⁻¹ along three lines from Γ, in the reciprocal axes of the conventional cell, up to the wave that doubles the primitive cell. A point with * is interpolated."], "structure": {"origin_choice": 2, "cell": {"a": 8.079}, "sites": [["Zn", "8a", 0.125, 0.125, 0.125], ["Al", "16d", 0.5, 0.5, 0.5], ["O", "32e", 0.2641, 0.2641, 0.2641]], "relaxed_in": "r²SCAN", "starting_structure": "a measured one from the Crystallography Open Database"}, "values": {"has_no_imaginary_phonon_by_a_learned_potential": true, "lowest_optical_phonon_at_Γ_(negative_if_imaginary)_by_a_learned_potential_in_cm⁻¹": 186, "highest_phonon_at_Γ_without_the_LO_shift_by_a_learned_potential_in_cm⁻¹": 746, "lowest_phonon_among_the_waves_that_double_the_cell_(negative_if_imaginary)_by_a_learned_potential_in_cm⁻¹": 120, "most_imaginary_phonon_(negative_or_0_if_there_is_none)_by_a_learned_potential_in_cm⁻¹": 0, "top_of_the_phonon_spectrum_by_a_learned_potential_in_cm⁻¹": 781, "mean_phonon_frequency_by_a_learned_potential_in_cm⁻¹": 437, "ratio_of_the_lowest_phonon_gap's_upper_edge_to_its_lower_(1_if_there_is_no_gap)_by_a_learned_potential": 1, "zero-point_energy_by_a_learned_potential_in_meV_per_atom": 81.2, "vibrational_entropy_at_298_K_by_a_learned_potential_in_J/(K·mol_of_atoms)": 13.5, "harmonic_heat_capacity_at_298_K_by_a_learned_potential_in_J/(K·mol_of_atoms)": 17.2}, "notes_on_the_results": {"notes": ["Harmonic phonons in the learned potential PET-OMAD, which learned PBEsol, from moving each atom in a supercell at least 11 Å across. The potential itself relaxed the crystal, to 9.48 Å³ per atom, and every value here is for that structure, which DFT didn't relax. The potential has no electric fields, so a polar insulator's LO–TO splitting is missing, and the top of its spectrum may be too low.", "Stability: no mode is imaginary at the wavevectors that were calculated, and the interpolation finds none between them, though it can miss a weak instability to a uniform strain.", "At Γ the optical modes are at 186 (×3), 211 (×3), 242 (×3), 354 (×3), 383 (×2), 411 (×2), 461 (×3), 474 (×3), 490 (×3), 527 (×3), 579 (×2), 632 (×3), 640 (×3), 654, 742 and 746 cm⁻¹. The whole spectrum's top is 781 cm⁻¹.", "On the zone's boundary, where a wave doubles the cell, the lowest mode at each point is 120 cm⁻¹ at L and 150 cm⁻¹ at X. The softest has 45% of its kinetic energy on Zn, 28% on O and 27% on Al, and moves the atoms mostly across the wavevector.", "The spectrum has no gap wider than 6 cm⁻¹.", "The mean frequency is 437 cm⁻¹. By element it is 199 for Zn, 419 for Al and 505 for O. At 298 K the root-mean-square displacement along one axis is 0.066 Å for Zn, 0.060 Å for Al and 0.064 Å for O.", "The zero-point energy is 81.2 meV per atom, and the vibrational free energy, with it, is 65 meV per atom at 298 K, −1 at 600 K and −143 at 1000 K. At 298 K the entropy is 13.5 and the heat capacity at constant volume 17.2 J/(K·mol of atoms), which is 69% of 3R. These leave out anharmonicity, thermal expansion and any part of the electrons or spins.", "Along (ζ, 0, 0), ζ = 0: 0 (×3), 186 (×3), 211 (×3), 242 (×3), 354 (×3), 383 (×2), 411 (×2), 461 (×3), 474 (×3), 490 (×3), 527 (×3), 579 (×2), 632 (×3), 640 (×3), 654, 742, 746; ζ = 1/2*: 102 (×2), 151, 168 (×2), 183, 225 (×2), 239, 269, 272 (×2), 344, 380 (×2), 384, 384, 407, 443, 448 (×2), 452 (×2), 489, 492 (×2), 498, 508, 551 (×2), 564, 564, 575, 600, 607 (×2), 655 (×2), 664, 693, 738, 755; ζ = 1: 150 (×2), 157 (×2), 188 (×2), 220 (×2), 309 (×2), 330 (×2), 346 (×2), 367 (×2), 396 (×2), 431 (×2), 439 (×2), 490 (×2), 493 (×2), 516 (×2), 530 (×2), 597 (×2), 601 (×2), 616 (×2), 642 (×2), 694 (×2), 737 (×2).", "Along (ζ, ζ, 0), ζ = 0: as above; ζ = 1/2*: 101, 145, 160, 163, 174, 190, 218, 255, 258, 266, 272, 324, 333, 367, 383, 400, 403, 420, 424, 438, 439, 449, 467, 482, 488, 491, 503, 526, 541, 544, 549, 578, 595, 598, 609, 614, 623, 647, 714, 714, 735, 763; ζ = 1: 150 (×2), 157 (×2), 188 (×2), 220 (×2), 309 (×2), 330 (×2), 346 (×2), 367 (×2), 396 (×2), 431 (×2), 439 (×2), 490 (×2), 493 (×2), 516 (×2), 530 (×2), 597 (×2), 601 (×2), 616 (×2), 642 (×2), 694 (×2), 737 (×2).", "Along (ζ, ζ, ζ), ζ = 0: as above; ζ = 1/4*: 73 (×2), 153, 170 (×2), 182, 218 (×2), 237, 253, 271 (×2), 357 (×2), 370, 389 (×2), 423 (×2), 447, 453, 469 (×2), 472 (×2), 493 (×2), 527, 529 (×2), 570, 572 (×2), 603, 615 (×2), 639 (×2), 660, 709, 738, 765; ζ = 1/2: 120 (×2), 149 (×2), 174, 209, 218 (×2), 233, 319 (×2), 331, 332 (×2), 385, 391, 400 (×2), 440, 440 (×2), 468 (×2), 479 (×2), 492 (×2), 549 (×2), 549 (×2), 556, 564, 613 (×2), 622 (×2), 629, 700, 731, 745, 781."]}, "run_times": {"this_calculation": ["The learned potential PET-OMAD, relaxation, and finite-displacement phonons in a supercell (112 atoms, 84 displacements): 36 s on 4 vCPUs (Intel Xeon).", "phonopy, phonon spectrum and thermal properties from given force constants (14 atoms): 2 s on 4 vCPUs (AMD EPYC).", "phonopy, phonon dispersion from given force constants (14 atoms): 1 s on 4 vCPUs (AMD EPYC).", "Together these used 2.6 vCPU-minutes."]}}